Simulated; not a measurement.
{"formula": "HfPt2Cu", "space_group": "I4/mmm", "property": "plasma frequency and Fermi velocity", "method": {"name": "r²SCAN", "program": "The DFT code and BoltzTraP2 26.3.1", "known_error": "In our tests on 28 metals, its plasma frequencies missed the measured ones by 13% in the median and were mostly too high, most of all in the magnets Fe and FeSn, at 1.7 and 2.6 times the measured."}, "notes": ["BoltzTraP2 interpolated the bands from 301 irreducible k-points. The sums over the Fermi surface are at 300 K, without spin–orbit coupling. The plasma frequency is Drude's, unscreened. All electrons are taken to have one mean free path λ, which isn't calculated. Correlations that make electrons heavier are left out."], "caution": "The crystal's structure or ground state is in some doubt; see the notes after the results.", "values": {"plasma_frequency_eV": 5.04, "rms_fermi_velocity_1e5_m_per_s": 6.55, "resistivity_times_mean_free_path_1e-16_ohm_m2": 13.5, "lowest_plasma_frequency_eV": 4.18, "highest_plasma_frequency_eV": 6.43, "resistivity_times_mean_free_path_along_best_axis_1e-16_ohm_m2": 8.29, "resistivity_times_mean_free_path_along_worst_axis_1e-16_ohm_m2": 19.8}, "structure": {"cell": {"a": 3.998, "c": 7.732}, "sites": [["Hf", "2a", 0, 0, 0], ["Pt", "4d", 0, 0.5, 0.25], ["Cu", "2b", 0, 0, 0.5]], "relaxed_in": "r²SCAN", "starting_structure": "a calculated one from the Open Quantum Materials Database"}, "ground_state": {"method": "r²SCAN", "program": "dft", "energy_above_hull_meV_per_atom": 0, "magnetic_order": "none"}, "notes_on_the_results": {"notes": ["The plasma frequency is 4.18 eV in the ab plane and 6.43 along c, with a root mean square of 5.04. On their own k-mesh, these sums have 0.35 states per eV and atom at the Fermi level.", "The resistivity times λ is 19.8 × 10⁻¹⁶ Ω m² in the ab plane and 8.29 along c, with a harmonic mean of 13.5.", "The remaining notes are on the crystal's structure and ground state.", "Learned potentials relaxed some other structures of this formula and put them higher, and DFT didn't calculate them, so one may still be lower."]}, "run_times": {"this_property": ["r²SCAN single point with band energies, 3 runs (4 atoms, 800 k-points): from 12 s (bands at 301 k-points) to 18 s (bands at 320 k-points) on 4 vCPUs (AMD EPYC), summing to 44 s.", "BoltzTraP2, band interpolation and Boltzmann transport, 2 runs (4 atoms, 3 bands): 7 s (301 irreducible k-points) and 8 s (114 irreducible k-points) on 4 vCPUs (Intel Xeon).", "Together these used 3.9 vCPU-minutes."]}}